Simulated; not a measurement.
{"formula": "Nb2FeRuAs2", "space_group": "Pm", "property": "elastic stiffness", "method": {"name": "r²SCAN, from the stresses under strains of about 1% with the atoms relaxed, at 0 K", "program": "dft", "known_error": "In our tests of r²SCAN on semiconductors and insulators without moments, the bulk modulus was typically 6% from the measured one (167 crystals), and the shear modulus 4%, mostly too high (57)."}, "notes": ["The constants are the independent ones, in Voigt's notation, with x along a and y in the plane of a and b.", "The first three moduli are a polycrystal's, as Hill's means of Reuss's and Voigt's bounds, and they give the sound speeds and the Debye temperature. The hydrostatic bulk modulus is a single crystal's, in the limit of zero pressure. The minimum conductivity is Cahill's estimate of what vibrations alone would carry in the same solid fully disordered, at high temperature, and isn't the crystal's.", "An elastically stable crystal can still have unstable vibrations.", "The remaining notes are on the crystal's structure and ground state.", "r²SCAN puts the magnetic metals Cr, Fe and Co too low in energy beside many of their compounds, so one that has been made can seem unstable, most of all where that element is among its competing phases."], "structure": {"cell": {"a": 7.12, "b": 4.093, "c": 13.622, "beta": 99.74}, "sites": [["Nb", "1a", 0, 0, 0], ["Nb", "1a", 0.2402, 0, 0.7491], ["Nb", "1a", 0.4874, 0, 0.4865], ["Nb", "1a", 0.7519, 0, 0.2481], ["Nb", "1b", 0.2339, 0.5, 0.2462], ["Nb", "1b", 0.4791, 0.5, 0.9932], ["Nb", "1b", 0.7384, 0.5, 0.7443], ["Nb", "1b", 0.9883, 0.5, 0.4867], ["Fe", "1a", 0.0553, 0, 0.1851], ["Fe", "1a", 0.2996, 0, 0.9333], ["Fe", "1a", 0.8038, 0, 0.4285], ["Fe", "1b", 0.3004, 0.5, 0.4273], ["Ru", "1a", 0.5498, 0, 0.6788], ["Ru", "1b", 0.0513, 0.5, 0.6804], ["Ru", "1b", 0.5538, 0.5, 0.1831], ["Ru", "1b", 0.803, 0.5, 0.9343], ["As", "1a", 0.1171, 0, 0.3686], ["As", "1a", 0.3577, 0, 0.1188], ["As", "1a", 0.6053, 0, 0.8716], ["As", "1a", 0.8616, 0, 0.6097], ["As", "1b", 0.121, 0.5, 0.8725], ["As", "1b", 0.3598, 0.5, 0.6093], ["As", "1b", 0.6165, 0.5, 0.3722], ["As", "1b", 0.8753, 0.5, 0.1241]], "relaxed_in": "r²SCAN", "starting_structure": "a calculated one from the Open Quantum Materials Database"}, "values": {"bulk_modulus_GPa": 199, "shear_modulus_GPa": 86.3, "young_modulus_GPa": 226, "poisson_ratio": 0.31, "elastically_stable": true, "elastic_constants_GPa": {"C11": 314, "C12": 143, "C13": 139, "C22": 309, "C23": 139, "C33": 320, "C44": 86.8, "C55": 85.6, "C66": 86.0, "C15": -4.9, "C25": 6.5, "C35": 1.2, "C46": 4.8}, "density_g_per_cm3": 8.36, "hydrostatic_bulk_modulus_GPa": 199, "bulk_modulus_bounds_GPa": [199, 199], "shear_modulus_bounds_GPa": [86.1, 86.4], "universal_anisotropy_index": 0.02, "bulk_over_shear_modulus": 2.3, "young_moduli_along_x_y_z_GPa": [225, 221, 235], "linear_compressibilities_along_x_y_z_per_TPa": [1.67, 1.72, 1.65], "longitudinal_sound_speed_km_per_s": 6.12, "transverse_sound_speed_km_per_s": 3.21, "mean_sound_speed_km_per_s": 3.59, "debye_temperature_K": 422, "minimum_lattice_thermal_conductivity_W_per_m_K": 1.1}, "ground_state": {"method": "r²SCAN", "program": "dft", "energy_above_hull_meV_per_atom": 59, "magnetic_order": "none"}, "notes_on_the_results": {"notes": ["The remaining notes are on the crystal's structure and ground state.", "At its size, the gap in r²SCAN is typically 20 to 40% too narrow, by our tests, and can be under half the real one."]}, "run_times": {"this_property": ["r²SCAN relaxation in a fixed cell for the elastic constants, 8 runs (24 atoms, 144 k-points, 4 steps): 60 s to 3.9 min each on 16 vCPUs, summing to 21 min."]}}